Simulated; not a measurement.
{"film": "amorphous In–Sn–Zn oxide (In:Sn:Zn = 4:1:1)", "defect": "one added H", "series": "Added H atoms in amorphous In–Sn–Zn oxide (In:Sn:Zn = 4:1:1), from site to site", "method": "Plane-wave PAW DFT in our DFT code, at the one k-point (¼, ¼, ¼) and at the film's own fixed lattice. r²SCAN found the structures, with the middle of a smooth cutoff at 330 eV in the searches and then at 540 eV. HSE06, DD-PBE0 and HISS are single points at those structures, at 510 eV. DD-PBE0 has 1/ε∞ = 0.248 of exact exchange, by the film's calculated ε∞, and HISS is a double range-separated hybrid. An even number of electrons was relaxed without spin, and then tested for a lower magnetic state in r²SCAN, but in the hybrids only at saddles with a narrow gap. \"HSE06, relaxed\" is no single point, but has each structure converged again in HSE06. At each charge DFT relaxed starting structures about the site, and for a full shell that stayed there a learned potential proposed more. The lowest form at the site was taken, which needn't be the lowest in the cell. Where hops were searched, it then settled, step by step, into any lower minimum that it reaches with its electrons kept, either over less than 0.2 eV or, if that minimum is no hop away, by a way no higher than its lowest hop. Values are for the settled form unless they say otherwise. H was searched throughout one sphere, of radius 3.5 Å about an O, so its forms lie at different places. At +1 it's a hydroxyl. At −1 it was searched as H⁻ on metal, and separately as a hydroxyl beside two electrons that metals trap within 4.2 Å of the H, and a level takes the lower of those in each method unless it says otherwise. That second search mostly began by drawing two metals together as the O between them made way, or by making room for a lone pair on any Sn, Sb or Ge. It had no learned potential, hops or settling, so how fast its form arises is unknown, and charge 0 wasn't started from it. A formation energy has the Fermi level at the conduction edge, counts O from ½O₂ and H from ½H₂ at rest, and has Kumagai and Oba's correction for a charge's images. A level (q/q′) is the Fermi level at which those charges tie. Levels are counted from the same method's conduction edge in the perfect cell, with its atoms at rest, so a negative one is in the gap and a positive one in the band. That edge is at Γ, from a 2×2×2 mesh. Electrons that spread over more than a quarter of the atoms are the band's, and give no value. Atoms' shares and charges, lengths and harmonic wavenumbers are r²SCAN's. A free energy adds the ideal gas and three modes for each atom that comes or goes, and no other change in the film's vibrations or edges. To see whether the glass itself had relaxed, each full shell's form was undone, with any missing O put back in the best of up to 25 holes. A form one hop away wasn't, and may include such a gain. It's the end of one of the lowest few hops, and others may end lower. A metal counts as bonded to O and to H within 2.65 and 2.45 Å for In, 2.6 and 2.35 Å for Sn and 2.5 and 2.25 Å for Zn. A bond to O is broken or made if it passes that by 0.15 Å on both sides. Coordinates are in Å from the O, the vacant site, the H or the middle of two H.", "film's_making": "The film is modelled by 6 cubic and periodic cells of 150 atoms, with no surface and no hydrogen of their own. They're fully oxidised (In at +3, Sn at +4, Zn at +2), so no cation dopes them, and they have no carriers. A learned potential cooled each from a melt, at 30 K/ps from 1,900 to 700 K, at no pressure. Its cations began mixed at random, and cells so small can't show whether they would separate. r²SCAN relaxed the cells to zero pressure, though a cube keeps a shear stress, mostly of 1 to 2 GPa, and aged them: it put a vacancy (neutral, and +2) or a proton at each O, or a hydride beside each metal atom, relaxed, undid that and relaxed again, and kept forms that were over 0.04 eV lower with no O–O or metal–metal bond. A wider search can still find lower ones. A sputtered or ALD film isn't made so, and its structure may differ.", "known_errors": "A random sample of defects was repeated, across some tens of amorphous oxides of In or Sn with various other cations. At the same structures, 34 r²SCAN levels differed in VASP by 0.03 eV, and 70 formation energies by 0.05 (root mean squares; 2 and 4% of the gap). From each method's conduction edge, 136 levels lay on average 0.53 eV higher in r²SCAN than in the RPA with G₀W₀'s edge, and 0.38 higher in HSE06 (20 and 14% of G₀W₀'s gap). DD-PBE0's and HISS's differed from the RPA's by 2 and 4% of it (root mean squares), though their gaps are 19 and 23% wider. None of those was a one-electron level, or that of a hydroxyl's own search. At 16 sites in ten oxides with other cations than In, Ga and Zn, about 50% more starts were added to r²SCAN's search for a hydroxyl at −1. Fourteen kept their energy within 0.05 eV. One came out 0.09 eV higher, and one 0.74 lower, which lowers its level by about a third of r²SCAN's gap. The following tests are of the same methods in amorphous In–Ga–Zn oxides. At 34 sites r²SCAN's search was repeated with twice the effort and another seed. Of their 60 forms, 49 kept their energy within 0.05 eV. Seven came out lower, by up to 0.4 eV (about 30% of r²SCAN's gap), and four higher, by up to 0.75. Forms in five compositions were relaxed again in cells eight times as large, in r²SCAN at the lower cutoff and with no new search. Some bare vacancies then gave their electrons to the band, and fell by 0.4 to 1.5 eV (30% of r²SCAN's gap or more), so the small cell can hold forms that a film wouldn't. They were all three neutral ones whose filled level lay within 0.3 eV of the conduction edge, three of 13 from there to 0.7, and seven of nine at +1 within 0.6, but none of 13 deeper forms. With electrons kept at the defect, 39 levels moved by 0.05 eV (root mean square; 4% of that gap), and 81 formation energies by 0.06, but 20 others, in which more than five atoms move over 0.5 Å, by 0.18 (15%). Those tests were made before the hydroxyl was searched at −1. With about twice the starts its energy stayed within 0.05 eV at 17 of 24 sites, fell at six, by up to 0.3 eV (about 25% of r²SCAN's gap), and rose at one, by 0.4. A site then also starts from the whole cell's other minima, which lowered about one in eight, by a median of 0.3 eV and up to 1.2. Others may be missed by as much. In cells eight times as large, 20 forms with two electrons trapped beside one H were relaxed again too. Five of the nine whose filled level lay over r²SCAN's conduction edge or within 0.3 eV of it gave them to the band, but none of 11 deeper ones. With their electrons kept, their levels moved by 0.05 eV (root mean square; 3% of r²SCAN's gap). With the hydroxyl, 13 r²SCAN levels differed in VASP by 0.02 eV (2% of the gap), and 11 lay on average 0.57 eV over the RPA's, HSE06's 0.36 over, DD-PBE0's 0.04 under and HISS's 0.06 over (19, 12, 1 and 2% of G₀W₀'s gap). The correction for images puts its whole charge at the H, which by a model of two point charges lowers its level by about 0.02 eV.", "lab_check": "Nothing that this method gives for defects in this film has been checked against measurements. Against six measured amorphous oxides with Sn or Mg, HSE06's gaps were on average 31% too narrow, and HISS's and DD-PBE0's 12 and 15% off (root mean squares). What follows is of the same method in oxides of In, Ga and Zn alone. We found no measured thermodynamic level or formation energy of this defect in an amorphous film, so those and their trends with composition are unchecked. r²SCAN and HSE06 make H a shallow donor in crystalline ZnO, In₂O₃ and β-Ga₂O₃, as H or muonium is observed to be, while DD-PBE0 and HISS put its (+1/−1) level 0.3 eV under β-Ga₂O₃'s conduction edge. In dense amorphous InGaZnO₄ each method makes the lowest H⁺ stabler than the lowest H⁻ up to the conduction edge, in all eight cells, and in HSE06 no neutral atom was stable at any of 58 sites, as measured carriers and muons imply. A hydroxyl beside two trapped electrons, which was searched after that check, is stabler than the cell's lowest H⁺ at the edge in one of them in DD-PBE0 and HISS, and in none in r²SCAN or HSE06. With no bar set, H⁻'s filled level there (at the 50 or so sites where it stood out from the valence band) was on average 27% shallower in HSE06 than a measured state that grows with H but may be OH's, and 3 to 6% deeper in HISS and DD-PBE0. Five of hydrogen's harmonic wavenumbers in crystalline ZnO and In₂O₃ were 5.3% from measured ones in r²SCAN (root mean square, with the stretches' anharmonicity taken out), which just misses our bar of 5%. HSE06's gap of amorphous InGaZnO₄ is 21% under measured ones, and DD-PBE0's and HISS's are 8 to 9% over.", "cell": {"atoms": "In40 Sn10 Zn10 O90", "side_Å": 12.44, "film's_density_g/cm³": 6.72}, "site": "cell 4, site 140, an O that was chosen at random, apart from its cell's others", "cell's_gap_eV": {"r²SCAN": 0.9, "HSE06": 1.91, "DD-PBE0": 2.58, "HISS": 2.82, "HSE06, relaxed": 1.98}, "calculated_static_permittivity_in_the_correction": 15.4, "charges": [{"charge": "+1", "starting_structures": "57, of which 12 went to another place or bonding", "hydrogen_is": "a hydroxyl", "hydrogen": [{"nearest_O_Å": 0.984, "next_O_Å": 1.72, "between_those_O_Å": 2.68, "nearest_O's_metals": "In at 2.13 Å (7 O), In at 2.17 Å (6 O)", "Bader_charge_e": 0.6}], "from_the_chosen_site_Å": 3.33, "film's_change": {"furthest_move": "O by 0.42 Å"}, "atoms_within_3.5_Å_xyz": "H 0.00 0.00 0.00; O 0.30 -0.18 -0.92; O -0.91 0.11 1.45; O 0.91 2.08 0.55; In 1.23 -2.08 -0.67; In -2.41 -0.93 0.02; In 1.61 1.48 -1.37; Sn -1.07 2.16 1.06; O -2.32 1.26 -0.47; O -0.94 -2.59 -0.54; O 2.45 -1.35 0.98; O -0.12 2.33 -2.23; O 2.75 -0.27 -1.85; Sn -0.38 -0.53 3.32; O -1.97 -0.64 -2.67", "H's_wavenumbers_cm⁻¹": [3310, 1096, 878], "formation_energy_eV": {"r²SCAN": -1.42, "HSE06": -1.34, "DD-PBE0": -1.05, "HISS": -1.02, "HSE06, relaxed": -1.29}, "of_which_the_images'_correction_in_r²SCAN_eV": 0.1, "to_add_for_a_free_energy_eV": {"for its H, against 0.05 bar of H₂": {"100 °C": 0.45, "250 °C": 0.57}}}, {"charge": "0", "searched_without": "any start from the hydroxyl beside trapped electrons, which with one electron may be a form too, and the lowest", "starting_structures": "2, of which 2 gave electrons to the conduction band", "no_form": "r²SCAN found none here, and the hybrids weren't tried."}, {"charge": "−1", "searched_as": "H⁻ on metal", "starting_structures": "45, of which 6 went to another place or bonding and 20 gave electrons to the conduction band", "hydrogen_is": "H on metal", "hydrogen": [{"nearest_O_Å": 2.26, "its_metals": "Sn at 1.73 Å (5 O), Zn at 1.73 Å (4 O)", "Bader_charge_e": -0.38}], "from_the_chosen_site_Å": 2.69, "film's_change": {"furthest_move": "O by 0.41 Å", "bonds_broken": "1 In–O", "bonds_made": "1 In–O"}, "atoms_within_3.5_Å_xyz": "H 0.00 0.00 0.00; Sn 1.52 0.78 0.28; Zn -1.55 0.09 0.78; O -1.60 1.33 -0.88; O -0.69 -1.65 1.39; O 2.33 -1.08 0.14; O 1.57 0.82 -1.87; O 1.31 0.70 2.38; O 0.62 2.77 0.40; In -0.27 1.45 -2.59; Zn 1.18 -2.57 1.15; O -1.39 0.88 2.60; In -0.34 -0.79 3.34; O -1.58 -0.39 -3.07", "H's_wavenumbers_cm⁻¹": [1919, 863, 772], "highest_filled_Kohn–Sham_level_with_over_8%_on_H,_where_near_or_over_the_valence_edge_eV": {"r²SCAN": -0.39, "HSE06": -1.2, "DD-PBE0": -1.86, "HISS": -1.97, "HSE06, relaxed": -1.32}, "formation_energy_eV": {"r²SCAN": 1.58, "HSE06": 1.46, "DD-PBE0": 1.17, "HISS": 1.05, "HSE06, relaxed": 1.42}, "of_which_the_images'_correction_in_r²SCAN_eV": 0.09, "to_add_for_a_free_energy_eV": {"for its H, against 0.05 bar of H₂": {"100 °C": 0.34, "250 °C": 0.46}}}, {"charge": "−1", "searched_as": "a hydroxyl beside two trapped electrons", "starting_structures": "114, of which 91 gave electrons to the conduction band, 7 went to another place or bonding and 2 trapped their charge elsewhere in the film", "hydrogen_is": "a hydroxyl", "hydrogen": [{"nearest_O_Å": 0.977, "next_O_Å": 1.78, "between_those_O_Å": 2.74, "nearest_O's_metals": "In at 2.17 Å (6 O), Sn at 2.33 Å (4 O), In at 2.33 Å (5 O)", "Bader_charge_e": 0.59}], "trapped_electrons": {"of_the_highest_filled_level": "Sn with 4 O has 24% (and gains 0.78 e)"}, "from_the_chosen_site_Å": 1.1, "film's_change": {"furthest_move": "In by 1.01 Å", "move_over_0.5_Å": "3 In and 4 O", "bonds_broken": "4 In–O, 1 Sn–O and 1 Zn–O", "bonds_made": "4 In–O and 1 Zn–O"}, "atoms_within_3.5_Å_xyz": "H 0.00 0.00 0.00; O -0.28 -0.93 -0.10; O 0.32 1.75 -0.13; In -1.96 1.62 -0.19; In 1.08 -2.14 1.08; Sn -0.28 -0.99 -2.43; In 1.91 1.34 1.29; O 1.34 0.26 -2.31; O 1.59 -0.53 2.34; In -2.26 -1.74 0.83; O -2.99 -0.21 -0.38; O -1.28 1.81 -2.21; O 2.51 -1.86 -0.42; Sn 0.71 2.21 -2.19; O -0.90 -1.95 2.39; O -2.34 1.39 1.90", "H's_wavenumbers_cm⁻¹": [3450, 988, 786], "trapped_electrons'_Kohn–Sham_level_eV": {"r²SCAN": 0.44, "HSE06": 0.14, "DD-PBE0": -0.45, "HISS": -0.15, "HSE06, relaxed": -0.17}, "formation_energy_eV": {"r²SCAN": 1.17, "HSE06": 1.03, "DD-PBE0": 0.76, "HISS": 0.82, "HSE06, relaxed": 0.97}, "of_which_the_images'_correction_in_r²SCAN_eV": 0.06, "relaxed_at_+1,_in_r²SCAN_at_the_lower_cutoff": {"over_the_form_given_at_+1_eV": 1.05, "film's_furthest_atom_from_its_first_place_Å": 0.81}}], "level_(+1/−1)_from_the_conduction_edge_eV": {"r²SCAN": 1.3, "HSE06": 1.18, "DD-PBE0": 0.9, "HISS": 0.92, "HSE06, relaxed": 1.13}, "that_level_with_each_form_at_−1_eV": {"searched as H⁻ on metal": {"r²SCAN": 1.5, "HSE06": 1.4, "DD-PBE0": 1.11, "HISS": 1.04, "HSE06, relaxed": 1.36}, "searched as a hydroxyl beside two trapped electrons": {"r²SCAN": 1.3, "HSE06": 1.18, "DD-PBE0": 0.9, "HISS": 0.92, "HSE06, relaxed": 1.13}}, "stable_charge_at_the_conduction_edge,_before_any_hop": {"r²SCAN": "+1", "HSE06": "+1", "DD-PBE0": "+1", "HISS": "+1", "HSE06, relaxed": "+1"}, "those_methods_agree_on_it": true, "notes": ["In the second form at −1, in r²SCAN, HSE06, HISS and relaxed HSE06, the highest filled level lies over the conduction edge or within 0.3 eV of it, so in a larger cell the band may take its electrons."], "note_on_the_runs": "A run of rough relaxations has up to four, with the time of all and the steps of the longest.", "run_times": ["rough r²SCAN relaxations of a search, in our DFT code, 63 runs (150 to 151 atoms): 55 to 2,474 s each on 4 vCPUs (AMD EPYC, AMD EPYC 9755, Intel Xeon).", "relaxations with a learned potential, and not DFT, 2 runs (151 atoms): 6 to 8 s each on one shared H100.", "r²SCAN relaxation and single point, in our DFT code, 5 runs (150 to 151 atoms): 162 to 309 s each on 8 vCPUs (AMD EPYC, AMD EPYC 9755, Intel Xeon).", "single points in HSE06, DD-PBE0, HISS, with the search for lower states, in our DFT code, 4 runs (150 to 151 atoms): 36 to 38 s each on one H100.", "HSE06 relaxation and single point, in our DFT code, 4 runs (150 to 151 atoms): 21 to 22 s each on one H100.", "r²SCAN force constants by finite differences, in our DFT code, 3 runs (151 atoms): 217 to 363 s each on 8 vCPUs (AMD EPYC 9755).", "the molecule H₂ in each method, in our DFT code (2 atoms): 56 s on one H200.", "single points in r²SCAN, HSE06, DD-PBE0, HISS, with the search for lower states, in our DFT code (150 atoms): 99 s on one H100.", "single points in HSE06, with the search for lower states, in our DFT code (150 atoms): 33 s on one H100."]}